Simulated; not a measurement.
{"formula": "Sr2(CN2)Cl2", "space_group": "C2/m", "property": "point defect", "of": {"defect": "O on N's site"}, "method": {"name": "r²SCAN supercell at one k-point, searched from several starting structures in PBEsol, corrected for its size, and set against HSE06's band edges", "program": "VASP 6.6.1, with our DFT code for the band edges and the permittivity, and pydefect 0.10.1 for the correction"}, "notes": ["Charges from +1 to −3 were calculated, in a supercell of 56 atoms whose images lie 11.2 Å apart. There, at one mean-value k-point, away from Γ, VASP relaxed 18 defect structures with PBEsol, and then, with r²SCAN, the best at each charge that the defect held. A relaxation stops, often at its first step in the second functional, once it is predicted to gain under 4 meV more in the first or 8 meV in the second, and that gain is counted. One that runs out of steps may have up to 50 meV left. The size correction (after Kumagai and Oba) uses a static permittivity of 6.3 to 7.9 by axis.", "The remaining notes are on the crystal's structure and ground state.", "The gap in r²SCAN is typically 20 to 30% too narrow, by our tests."], "caution": "Some of these results are doubtful; see the notes after them.", "values": {"host_band_gap_eV": 5.46, "stable_charges": [1, 0, -1], "further_charges_may_be_stable": true, "transition_levels": [{"charges": "+1/0", "above_valence_band_eV": 3.69, "below_conduction_band_eV": 1.77}, {"charges": "0/-1", "above_valence_band_eV": 3.69, "below_conduction_band_eV": 1.77}], "formation_energy_with_fermi_level_at_valence_band_top_eV": {"+1": -1.13, "0": 2.56, "-1": 6.25}, "formation_energy_with_fermi_level_in_mid_gap_eV": 1.6, "growth_for_these_energies": {"favours_the_defect": "most", "chemical_potentials_from_elements_at_0_K_eV": {"O": -4.01, "N": -1.03}, "in_equilibrium_with": ["elemental C", "N₂ gas at 1000 K and 1 bar", "solid SrO from the Materials Project", "solid Sr₄OCl₆ from the Materials Project"]}, "unpaired_electrons": {"+1": 0, "0": 1, "-1": 0}, "capture_of_a_carrier": {"charge_before": 0, "captures": "hole", "zero_phonon_line_eV": 3.69, "relaxation_energy_eV": 2.46, "mean_phonon_energy_meV": 84, "huang_rhys_factor": 29.4, "classical_barrier_to_nonradiative_capture_eV": 0.15, "emission_peak_if_radiative_eV": 1.23, "emission_width_at_300_K_eV": 1.11}}, "structure": {"cell": {"a": 9.655, "b": 4.267, "c": 7.275, "beta": 97.98}, "sites": [["Sr", "4i", 0.3179, 0, 0.2284], ["C", "2a", 0, 0, 0], ["N", "4i", 0.1151, 0, 0.946], ["Cl", "4i", 0.37, 0, 0.6488]], "relaxed_in": "r²SCAN", "starting_structure": "a measured one from the Crystallography Open Database"}, "ground_state": {"method": "r²SCAN", "program": "our DFT code", "energy_above_hull_meV_per_atom": 0, "magnetic_order": "none"}, "notes_on_the_results": {"notes": ["Aligned by the mean electrostatic potential, HSE06's valence-band top lies 0.54 eV below r²SCAN's, and its conduction-band bottom 0.16 eV above r²SCAN's, whose gap is 4.76 eV with the supercell's settings. Unless it is said below, a deep level stays put while those edges move, so its depth changes by that edge's shift.", "At a charge of +1, it has 1 C at 1.22 Å, where N had 1 C at 1.23 Å. At a charge of 0, with one unpaired electron and 89% of the atoms' spin on one C, one N and one O, it has 1 C at 1.31 Å, where N had 1 C at 1.23 Å. At a charge of −1, it has 1 C at 1.41 Å, where N had 1 C at 1.23 Å. At a charge of −2, with one unpaired electron and 58% of the atoms' spin on one C and one N, it has 3 Sr at 2.22 to 2.27 Å and 1 C at 2.57 Å, where N had 1 C at 1.23 Å, and lies 0.7 Å off the site, and one C atom has moved 0.9 Å away from the defect's site.", "At a charge of 0 the defect can capture a hole from the valence-band top, which frees 3.69 eV. The atoms then move, by 4.6 amu^½ Å in mass-weighted distance, and give 2.46 eV to phonons, so the emission peaks at 1.23 eV. Of that relaxation, 0.35 eV is the correction for the cell's size, mostly for the ions' polarisation beyond it. The motion and its forces are only those within the cell. By the forces that set off that motion, the phonons' mean energy is 84 meV, and so the Huang–Rhys factor is 29. That makes the band 1.07 eV wide at half its height in the cold, and 1.11 eV at 300 K. The two states' parabolas cross 0.15 eV up, which is the classical barrier to capture without light. Any error in HSE06's gap passes into these energies. Stiff modes rule the phonons' mean energy, so the Huang–Rhys factor is a lower bound. The hole is taken from its band's edge, though by this method it first traps itself in this crystal, by 0.67 eV, which would lower the zero-phonon line by as much. In our tests in GaN, this method's emission peaks were 0.15 to 0.9 eV too low.", "At a charge of −2 the last electron lies on the host, is repelled by the defect, and is bound by less than the conduction-band bottom moves from r²SCAN to HSE06, so that charge isn't counted. Whether a charge more negative than −1 is stable isn't known, since that turns on an energy that this method can't give.", "These numbers aren't settled, and are only for information. With the Fermi level at the valence-band top, the formation energy came out at 11.61 eV at a charge of −2 and 17.90 eV at −3. Counted from the valence-band top, the runs put the level (−1/−2) at 5.36 eV.", "Cl₂, N₂ and O₂ are taken as no richer than at 1000 K and 1 bar, and all else is at 0 K. With the Fermi level less than 1.13 eV above the valence-band top its energy is below zero, so it would form until it had pushed the Fermi level back.", "The charge 0 is stable by only 0.01 eV, which is within this method's error, so it may not be stable at all. Only the nearest neighbours are listed, so longer bonds may be left out. HSE06 often makes so wide a gap too narrow, by a few tenths of an eV or, in the widest, by over 2 eV, so levels may lie further from one edge or both than is given, and one just inside the true gap may be missed. The edges' error also passes into the formation energies of charged states, and of those with a shallow or localised carrier."], "on_the_method": {"known_error": "Twenty donors' levels were 0.15 eV from measured ones on average, but the seven deeper than 0.1 eV were 0.4 off and the worst 1.4; formation energies were 0.5 eV off for Schottky and Frenkel pairs, nearly all in halides, and a like calculation of neutral oxygen vacancies was 0.8 eV off."}}, "run_times": {"this_property": ["Our DFT code, r²SCAN single point (7 atoms, 72 k-points): 5 s on 4 vCPUs (AMD EPYC).", "Our DFT code, HSE06 single point with band energies (7 atoms, 36 k-points, bands at 3 k-points): 30 s on 16 vCPUs (Intel Xeon).", "Our DFT code, r²SCAN single point with band energies (7 atoms, 162 k-points, bands at 4 k-points): 5 s on 4 vCPUs (AMD EPYC).", "Our DFT code, r²SCAN DFPT Γ-point phonons, permittivity and Born charges with their ground state (7 atoms, 72 k-points, further k-points of its own for the field's response): 8 s on 16 vCPUs (AMD EPYC).", "pydefect, finite-size charge corrections, 22 runs: 1 to 3 s each on 4 vCPUs, summing to 48 s.", "Its runs, timed or not, include those on the perfect crystal, and any on an element, but not those behind its hull of competing phases."]}}